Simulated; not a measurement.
{"formula": "BaCuAgSb2", "space_group": "P4/nmm", "property": "electric field gradients and quadrupole couplings", "method": {"name": "r²SCAN+rVV10", "program": "dft", "known_error": "In our tests on 74 crystals, 83 quadrupole couplings of various elements lay typically 10% from the measured ones, and within 25% four times in five, though small ones can be far off."}, "notes": ["The gradients are for atoms at rest. Vzz is the tensor's principal value of largest size. A coupling is the size of eQVzz/h, for the isotope's tabulated quadrupole moment Q (Stone, IAEA, INDC(NDS)-0833, 2021). A site's number counts its element's sites in the structure's order.", "Spin–orbit coupling is left out, which can move the gradients at and beside Sb. In our tests it moved some heavy elements' by next to nothing, and Bi's in Bi₂Se₃ by over half."], "caution": "Some of these results are doubtful; see the notes after them.", "values": {"sites": {"Ba": {"Vzz_1e21_V_per_m2": 2.99, "asymmetry": 0.0, "isotope": "137Ba", "quadrupole_coupling_size_MHz": 17.1, "highest_NQR_line_MHz": 8.54}, "Cu": {"Vzz_1e21_V_per_m2": -1.92, "asymmetry": 0.0, "Vzz_axis": "along c (towards a neighbouring Sb)", "isotope": "63Cu", "quadrupole_coupling_size_MHz": 10.2, "highest_NQR_line_MHz": 5.11}, "Ag": {"Vzz_1e21_V_per_m2": -0.69, "asymmetry": 0.0}, "Sb1": {"Vzz_1e21_V_per_m2": -31.7, "asymmetry": 0.0, "isotope": "121Sb", "quadrupole_coupling_size_MHz": 416, "highest_NQR_line_MHz": 125}, "Sb2": {"Vzz_1e21_V_per_m2": 3.3, "asymmetry": 0.0, "isotope": "121Sb", "quadrupole_coupling_size_MHz": 43.3, "highest_NQR_line_MHz": 13.0}}}, "structure": {"origin_choice": 2, "cell": {"a": 4.756, "c": 10.965}, "sites": [["Ba", "2c", 0.25, 0.25, 0.2494], ["Cu", "2c", 0.25, 0.25, 0.6181], ["Ag", "2a", 0.75, 0.25, 0], ["Sb", "2b", 0.75, 0.25, 0.5], ["Sb", "2c", 0.25, 0.25, 0.8561]], "relaxed_in": "r²SCAN+rVV10", "starting_structure": "a calculated one from the Open Quantum Materials Database"}, "ground_state": {"method": "r²SCAN+rVV10", "program": "dft", "energy_above_hull_meV_per_atom": 0, "magnetic_order": "none"}, "notes_on_the_results": {"notes": ["By Löwdin's projections, Cu's d orbitals hold 9.75 electrons, and dxy + dx²−y² − (dxz + dyz)/2 − dz² is −0.01, with z along the axis of Vzz. These counts move charge from anions to cations, so they compare only between sites with like neighbours, and to about 0.03 electron. A positive imbalance makes Vzz more positive, but uneven p orbitals, which aren't counted, often outweigh it.", "At Ba, Ag, Sb1 and Sb2, a coarser mesh of k-points may change the gradient by up to a quarter, or by 0.04 × 10²¹ V/m² where it is small."]}, "run_times": {"this_property": ["r²SCAN+rVV10 single point with electric field gradients, 2 runs (10 atoms): 15 s (768 k-points) and 24 s (1,620 k-points) on 16 vCPUs (AMD EPYC).", "r²SCAN+rVV10 single point (10 atoms, 384 k-points): 44 s on 4 vCPUs (AMD EPYC).", "Together these used 13 vCPU-minutes."]}}